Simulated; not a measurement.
{"formula": "Ti3Co2Pd", "space_group": "P4/mmm", "property": "relaxed structure and formation energy", "method": {"name": "r²SCAN", "program": "dft", "known_error": "On magnetic metals in our tests, it missed measured formation enthalpies by 0.08 eV per atom and volumes by 2% on average. Its competing phases and elements may have used any of our builds. Put on one zero, their energies agreed within 0.13 meV per atom in nine of ten, but about one magnetic run in fifty ended in another state."}, "notes": ["A learned potential took the relaxation's first steps, and DFT finished it. No distortion of lower symmetry was looked for, except any that an order of spins or orbitals brings, so the crystal may be unstable against one.", "The hull is built from a list of measured and predicted phases of these elements, in the same method. Most of those were relaxed by a learned potential and then loosely by DFT, which in a few left the potential's cell as it was.", "In our tests the cohesive energies of 22 transition metals missed by 0.4 eV per atom on average, and a compound carries its elements' errors in proportion.", "The states at the Fermi level are averaged over about 0.1 eV.", "A label such as Ti1 counts that element's sites, in the structure's order.", "The formation energy is relative to ω-Ti (lower in r²SCAN than its usual form), ferromagnetic fcc Co (lower in r²SCAN than its usual form) and fcc Pd (ferromagnetic in r²SCAN, unlike the real metal; the moments lower that metal by about 10 meV per Pd atom).", "Our list of phases has no other structure of this formula, so none was compared.", "r²SCAN puts the magnetic metals Cr, Fe and Co too low in energy beside many of their compounds, so one that has been made can seem unstable, most of all where that element is among its competing phases. In our tests, the formation energies of CoSb, Co₂P, Zr₂Co, HfCo₂, FeGe, FeSi and Cr₃Si lay about 0.1 to 0.2 eV per atom above measured ones, but those of Pt's alloys with Cr or Fe (CrPt₃, FePt, FePt₃ and Fe₃Pt) lay about as far below.", "r²SCAN can give a metal moments that are too large, or that the real one lacks, and can choose the wrong order."], "values": {"formation_energy_eV_per_atom": -0.425, "energy_above_hull_meV_per_atom": 32, "cohesive_energy_eV_per_atom": 5.03, "band_gap_eV": 0.0, "states_at_fermi_level_per_eV_per_atom": 0.71, "unenhanced_sommerfeld_coefficient_mJ_per_K2_per_mol_of_atoms": 1.69, "density_g_per_cm3": 7.24, "volume_Å3_per_atom": 14.07, "magnetic_order": "antiferromagnetic", "kind_of_order_is_decided_in_this_method": true, "net_moment_μB_per_formula_unit": 0.0, "dimensions_of_bonding": 3, "is_polar": false, "nearest_neighbours_Å": {"Ti–Co": 2.57, "Ti–Pd": 2.76}, "neighbours": {"Ti1": "8 Co at 2.57 Å and 6 Ti (4 at 2.95 and 2 at 3.03 Å)", "Ti2": "4 Co at 2.59 Å, 4 Pd at 2.76 Å and 5 Ti (4 at 2.95 and 1 at 3.03 Å)", "Co": "8 Ti (4 at 2.57 and 4 at 2.59 Å) and 5 Co (4 at 2.95 and 1 at 2.98 Å)", "Pd": "8 Ti at 2.76 Å and 4 Pd at 2.95 Å"}, "shortest_distances_of_other_pairs_Å": {"Co–Pd": 3.35}, "lowest_mixture_of_other_formulas": [{"formula": "TiCo", "space_group": "Pm-3m", "share_of_atoms": 0.667, "formation_energy_eV_per_atom": -0.408, "structure_is_from": "the Materials Project"}, {"formula": "Ti2Pd3", "space_group": "Cmcm", "share_of_atoms": 0.208, "formation_energy_eV_per_atom": -0.616, "structure_is_from": "the Materials Project"}, {"formula": "Ti2Pd", "space_group": "I4/mmm", "share_of_atoms": 0.125, "formation_energy_eV_per_atom": -0.453, "structure_is_from": "the Materials Project"}], "energy_above_that_mixture_meV_per_atom": 32}, "structure": {"cell": {"a": 2.953, "c": 9.68}, "sites": [["Ti", "1a", 0, 0, 0], ["Ti", "2g", 0, 0, 0.3128], ["Co", "2h", 0.5, 0.5, 0.1539], ["Pd", "1d", 0.5, 0.5, 0.5]], "relaxed_in": "r²SCAN", "before_relaxation": {"source": "a calculated one from the Alexandria database", "space_group": "P4/mmm", "cell": {"a": 2.882, "c": 10.116}, "sites": [["Ti", "1a", 0, 0, 0], ["Ti", "2g", 0, 0, 0.3086], ["Co", "2h", 0.5, 0.5, 0.1498], ["Pd", "1d", 0.5, 0.5, 0.5]]}}, "run_times": {"relaxation_and_ground_state": ["The learned potential PET-OMat, first guess at the structure, which DFT may not use (6 atoms): 10 s on 4 vCPUs (AMD EPYC).", "r²SCAN single point, 12 runs: from 8 s (6 atoms, 128 k-points, spin-polarised) to 28 s (12 atoms, 256 k-points, spin-polarised, light settings) on 4 vCPUs (AMD EPYC), summing to 4.1 min.", "r²SCAN single point, 5 runs (12 atoms, spin-polarised): from 10 s (256 k-points, light settings) to 19 s (576 k-points) on 16 vCPUs (AMD EPYC), summing to 68 s.", "r²SCAN relaxation, 3 runs (spin-polarised): from 20 s (6 atoms, 486 k-points, 9 steps) to 24 s (12 atoms, 242 k-points, 7 steps) on 16 vCPUs (AMD EPYC), summing to 67 s.", "r²SCAN single point with band energies (12 atoms, 576 k-points, bands at 155 k-points, spin-polarised): 27 s on 16 vCPUs (AMD EPYC).", "Together these used 60 vCPU-minutes."]}}